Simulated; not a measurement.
{"step": "Al(CH3)2* → Al(CH3)* + CH3*", "face": "Mo(321)", "about": "Part of a network of reactions for the thermal atomic layer deposition of Mo on itself. The slab was cut from the crystal at rev-vdW-DF2's lattice (a = 3.149 Å), and is 8.2 Å thick, with its lowest 45% of atoms held. It has narrow (110) terraces, between close-packed steps. In rev-vdW-DF2's tests of this slab with Cl, CO and an adatom, a finer k-mesh than the energies' moved an energy of adsorption by up to 0.02 eV (0.9%), a wider cell (where the site was the same) by 0.010 eV (0.5%), and more held layers by 0.007 eV (0.4%), where the percentages are of those energies' mean size.", "method": "Plane-wave PAW DFT in our DFT code. rev-vdW-DF2 made the structures and vibrations, from starts that learned potentials proposed, and r²SCAN+rVV10, optB88-vdW and RPBE are single points on those structures. optB88-vdW is close kin to rev-vdW-DF2, so their agreement shows little, and RPBE has no dispersion, so it binds large fragments too weakly. A star marks what is adsorbed. Each fragment is alone in its cell on a clean face, where a film that grows is crowded and rough. Energies are electronic, with no zero-point energy unless they say so. The slab is Mo66, with its lowest 30 atoms held, in a cell of 1.11 nm² by 25 Å, with a dipole correction. Its k-mesh is 2×2 shifted for structures and 3×3 for energies, which are extrapolated from a Gaussian smearing of 0.2 eV. Each energy had a search for lower electronic states. rev-vdW-DF2's also tested for a magnet, and the other methods have spin only where it found one. Wavenumbers are with the slab held still, so by the reduced mass the stretch of a bond to one of its atoms is too low, by up to about half where that atom is much the lighter. Reactants and products are each at their lowest found, and apart, from runs that aren't among those timed here. Atoms count as bonded within 1.22 times the sum of their covalent radii plus 0.1 Å, and hollows of different stacking aren't told apart.", "search": "The learned potential PET-MAD began 18 scans and 40 guesses with the bonds half made, and refined the lowest, which it also tried at 24 other places. Another learned potential climbed from 32 copies of the lowest tops. DFT tried 4 of the lowest paths, and a lower one may exist. Moves between sites and conformers are taken to be faster than the step. One calculator jumped between all these structures, which is the likely cause of any warning on its trajectory's energy.", "known_errors": ["Against 15 barriers of small molecules on Ru, Rh, Ir and NiAl, derived from measurements (three are those of functionals that match molecular beams, one of them RPBE), the mean absolute error was 0.41 eV (46% of the mean size) in rev-vdW-DF2, 0.50 (55%) in r²SCAN+rVV10, 0.35 (39%) in optB88-vdW and 0.16 (18%) in RPBE. On average rev-vdW-DF2 put the 7 from the gas 0.56 eV (77%) too low, the 5 splittings on the surface 0.29 eV (31%) too low and the 3 recombinations 0.28 eV (22%) too high. In rev-vdW-DF2, 29 differences between them of over 0.2 eV (0.87 on average) were 58% off, and 86% had the right sign. So rev-vdW-DF2 missed our pass mark (0.2 eV and 25%, with differences under 50% off and 85% right in sign). RPBE met it. Trends between faces are barely tested. No measured case had a halogen, a precursor or a large ligand, or was on Mo or a silicide.", "In all 26 whole reactions that were checked against tabulated enthalpies (of metal halides, carbonyls and RuO₄), all four methods put the way from the gaseous precursor to the film too far uphill, by a mean 1.6 to 1.9 eV a molecule (47% to 57% of the mean size). Their spread doesn't show this error, and how it's shared among the steps is unknown.", "A random 162 steps were searched again on PET-MAD alone, about three times as hard and from another seed. In rev-vdW-DF2 its top was over 0.1 eV lower (about 14% of a typical barrier) in 24, and that much higher in 11. Only 10 of the lower ones were converged saddles that lead to the products, and those were at most 0.5 eV lower.", "As a test of the program alone, VASP made r²SCAN+rVV10 single points on the same structures for 1099 steps of smaller fragments without spin. Its barriers differed from our DFT code's by a mean 0.004 eV (0.6% of their mean size), and by at most 0.03."], "outcome": "The top is a saddle that was converged on DFT's forces, with a negative curvature along its mode. DFT relaxations from its two sides gave the structures before and after it. Those could stop at 0.05 eV/Å, so either may be a shelf and no true minimum.", "top_above_the_reactants_eV": {"rev-vdW-DF2": 0.05, "r²SCAN+rVV10": 0.06, "optB88-vdW": 0.03, "RPBE": -0.01, "range": "0.07 eV, of values near zero (0.03 eV without RPBE)"}, "reaction_energy_eV": {"rev-vdW-DF2": -0.67, "r²SCAN+rVV10": -0.79, "optB88-vdW": -0.62, "RPBE": -0.58, "range": "0.21 eV, 32% of their mean size (0.17 eV without RPBE)", "signs": "agree"}, "rates": {"about": "By transition-state theory, at kT/h over the highest in free energy of the top and the two sides, with no tunnelling, diffusion or count of equivalent paths. Where two fragments meet, a constant is per site, and is to be multiplied by both coverages. The adsorbate's atoms vibrate harmonically on a rigid slab, with imaginary modes and those under 50 cm⁻¹ raised to that, which understates the entropy of what is loosely bound.", "°C": [200, 300, 400], "forward": {"rev-vdW-DF2_zero_point_change_to_the_top_eV": -0.02, "rev-vdW-DF2_prefactor_over_the_top_at_300_°C_per_s": "6.8e+12", "log10_rate_constant_per_s": {"rev-vdW-DF2": [12.5, 12.6, 12.7], "r²SCAN+rVV10": [12.4, 12.5, 12.6], "optB88-vdW": [12.7, 12.7, 12.8], "RPBE": [13.0, 13.1, 13.1], "range": [0.6, 0.6, 0.5], "range_without_RPBE": [0.3, 0.2, 0.2]}}, "backward": {"rev-vdW-DF2_zero_point_change_to_the_top_eV": 0.0, "rev-vdW-DF2_prefactor_over_the_top_at_300_°C_per_s": "6.6e+13", "log10_rate_constant_per_s": {"rev-vdW-DF2": [6.1, 7.5, 8.5], "r²SCAN+rVV10": [4.7, 6.4, 7.5], "optB88-vdW": [6.8, 8.1, 9.0], "RPBE": [7.5, 8.8, 9.6], "range": [2.8, 2.4, 2.1], "range_without_RPBE": [2.1, 1.7, 1.5]}}}, "in_rev-vdW-DF2": {"apart": {"Al(CH3)2*": "Al to 6 Mo; C to 1 Mo", "Al(CH3)*": "Al to 6 Mo; C to 1 Mo", "CH3*": "C to 2 Mo"}, "along_the_path": {"before": {"eV_against_the_top_on_the_structures_mesh": -0.04, "parting_Al1–C6_Å": 2.33, "bonded": "Al to 6 Mo; C to 1 Mo"}, "top": {"eV_against_the_top_on_the_structures_mesh": 0.0, "parting_Al1–C6_Å": 2.77, "bonded": "Al to 6 Mo; C to 1 Mo"}, "after": {"eV_against_the_top_on_the_structures_mesh": -0.69, "parting_Al1–C6_Å": 3.64, "bonded": "Al to 6 Mo; C to 2 Mo"}}, "at_the_top": {"bonds_to_the_slab_Å": {"Al1–Mo(s)": [2.67, 2.76, 2.79, 3.04, 3.15, 3.16], "C6–Mo(s)": [2.19]}, "own_bonds_Å": {"Al1–C2": 1.98, "C2–H3": 1.1, "C2–H4": 1.1, "C2–H5": 1.1, "C6–H7": 1.12, "C6–H8": 1.1, "C6–H9": 1.1}, "bader_charge_e": 0.11, "bader_charges_e": {"Al1": 1.26, "C2": -0.7, "H3": -0.01, "H4": -0.01, "H5": 0.0, "C6": -0.46, "H7": -0.0, "H8": 0.01, "H9": 0.01}, "work_function_eV": {"clean": 4.45, "with_it": 4.43}, "d_band_centre_of_the_bonded_atoms_when_clean_eV": -0.2, "largest_move_of_a_slab_atom_Å": 0.16, "wavenumbers_cm-1": "94i 46 60 76 125 146 156 179 223 339 488 524 602 610 655 1120 1155 1339 1371 1388 1397 2819 2923 2958 3000 3004 3010", "structure_Å": "Al1 0.00 0.00 0.99; C2 0.15 0.74 2.82; H3 0.39 1.81 2.77; H4 -0.79 0.62 3.38; H5 0.95 0.24 3.39; C6 -0.63 -2.34 2.32; H7 -1.02 -3.38 2.44; H8 -1.27 -1.70 2.95; H9 0.39 -2.32 2.73; Mo(s) -0.97 0.23 -1.49; Mo(s) 1.04 -1.63 -1.36; Mo(s) 0.01 2.65 -0.72; Mo(s) 2.04 0.79 -0.74; Mo(s) -2.95 -0.55 0.00; Mo(s) -0.96 -2.45 0.16"}}, "run_times": ["a search for a fragment's poses with the learned potential PET-MAD (75 atoms): 418 s on 16 vCPUs (AMD EPYC).", "a search for a step's saddles with the learned potential PET-MAD (75 atoms): 900 s on 16 vCPUs (AMD EPYC).", "rev-vdW-DF2 search for a saddle and its ends in our DFT code, with the learned potential PET-MAD choosing the steps, 2 runs (75 atoms): 826 to 1,203 s each on 16 vCPUs (AMD EPYC, Intel Xeon).", "rev-vdW-DF2 relaxation of a slab in our DFT code (66 atoms): 29 s on 16 vCPUs (AMD EPYC).", "rev-vdW-DF2 single point on a slab in our DFT code, with a search for lower electronic states, 3 runs (66 to 75 atoms): 16 to 367 s each on 16 vCPUs (AMD EPYC).", "r²SCAN+rVV10 single point on a slab in our DFT code, with a search for lower electronic states, 2 runs (66 to 75 atoms): 117 to 135 s each on 16 vCPUs (AMD EPYC).", "optB88-vdW single point on a slab in our DFT code, with a search for lower electronic states, 2 runs (66 to 75 atoms): 36 to 106 s each on 16 vCPUs (AMD EPYC, Intel Xeon).", "RPBE single point on a slab in our DFT code, with a search for lower electronic states, 2 runs (66 to 75 atoms): 34 to 60 s each on 16 vCPUs (AMD EPYC).", "searches for saddles and their ends with a learned potential, and not DFT (75 atoms): 27 s on one shared H100.", "rev-vdW-DF2 force constants of an adsorbate by finite differences in our DFT code, 2 runs (75 atoms): 1,138 to 1,467 s each on 16 vCPUs (Intel Xeon)."]}